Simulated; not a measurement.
{"material": "amorphous Ti₅₇La₂₈Bi₉Pb₆ oxide", "family": "optical oxide films and glasses", "design": {"base": "Ti", "second": "La", "second_percent": 28, "third": "Pb", "third_percent": 6, "fourth": "Bi", "fourth_percent": 9}, "nominal_atomic_percent": {"Bi": 3.27, "La": 10.16, "O": 63.7, "Pb": 2.18, "Ti": 20.69}, "method": "One cell of this glass, which learned potentials quenched from the melt and DFT then relaxed. One cell's values scatter about the glass's. Springs kept the hot anions from pairing. So fast a quench leaves more disorder than a real glass has, and the composition may really crystallise or unmix. VASP then calculated the cells in r²SCAN+rVV10 at one k-point, without spin. A cell counts as relaxed if no force is over 0.15 eV/Å. A learned potential proposes how the ions follow a strain or a field, and directions in which it slides are pinned. That can leave one cell's modulus a fifth too high. The moduli are Voigt's averages, an upper bound. Neighbours are counted within 1.32 times the cation's usual distance to its three nearest anions, and their means are over the cations. The mean bond length averages each kind of bond's median. The formation energy is from the elements' crystals and molecules, whose runs had their own cutoff and k-meshes, with no correction. The electrons' responses are plain r²SCAN's. The spectrum is of independent electrons on a finer mesh, with the empty bands raised by HSE06's shift. Tauc's line is fitted where α is 30,000 to 200,000 per cm, and no gap is given where it ends well below the cells' lowest transitions. The index is at 633 nm, from ε∞ in a finite field, with that spectrum's dispersion.", "check_against_measurements": {"summary": "Against measurements on dense films and bulk glasses of oxides and oxynitrides, this method's mean error, and its root-mean-square error in a change, were: density 1% low and 5% (45 cases); Young's modulus 18% low and 21% (29 cases); index 1% high and 3% (34 cases); dielectric constant κ 3% low and 37% (76 cases); Tauc gap 13% low and 23% (31 cases, and 1 with no value). Over amorphous materials of all sorts, they were 1% high and 2% for 50 bond lengths, and 1% high and 13% for 53 coordination numbers. No formation energy or thermal conductivity was compared.", "properties": {"density": {"bar": "met", "least_change_taken_as_resolved": "12%"}, "Young's modulus": {"bar": "missed, with an error in a change of 21% (23% among films), against a bar of 11% and 64% for predicting no change", "least_change_taken_as_resolved": "26%"}, "refractive index": {"bar": "missed, with an error in a change of 4.1% among films, against a bar of 3.5% and 19% for predicting no change", "least_change_taken_as_resolved": "7%"}, "dielectric constant κ": {"bar": "missed, with an error in a change of 37% (45% among films), against a bar of 15% and 90% for predicting no change", "least_change_taken_as_resolved": "57%"}, "Tauc gap": {"bar": "missed, with an error in a change of 23%, against a bar of 9% and 39% for predicting no change", "least_change_taken_as_resolved": "26%"}, "mean bond length": {"bar": "missed, with an error in a change of 2.7% among films, against a bar of 2% and 22% for predicting no change", "least_change_taken_as_resolved": "4%"}, "mean coordination number": {"bar": "missed, with an error in a change of 13% (15% among films), against a bar of 10% and 69% for predicting no change", "least_change_taken_as_resolved": "17%"}}}, "atoms_in_the_cell": {"Bi": 3, "La": 9, "O": 63, "Pb": 3, "Ti": 21}, "density_g_per_cm3": 5.593, "youngs_modulus_gpa": 89.886, "mean_coordination": 6.028, "mean_bond_length_angstrom": 2.197, "formation_energy_ev_per_atom": -3.194, "static_dielectric_constant": 28.959, "refractive_index": 2.299, "tauc_gap_ev": 3.929, "bulk_modulus_gpa": 95.458, "shear_modulus_gpa": 33.463, "electronic_dielectric_constant": 5.009, "hse06_gap_between_levels_at_gamma_ev": 3.992, "failures": [], "structure_from_the_learned_potential": {"cubic_cell_side_angstrom": 11.017, "positions_angstrom": {"Bi": [[2.72, 6.435, 4.047], [8.599, 2.77, 2.65], [5.405, 9.153, 4.75]], "La": [[1.017, 9.052, 5.301], [6.791, 7.99, 9.91], [2.873, 0.947, 0.149], [1.996, 4.894, 0.996], [2.417, 8.162, 10.634], [9.158, 6.284, 4.759], [3.236, 2.525, 7.806], [6.149, 2.708, 10.821], [10.658, 1.621, 6.429]], "O": [[3.283, 0.076, 7.564], [1.925, 10.3, 9.998], [5.31, 4.537, 4.934], [6.332, 2.262, 3.43], [3.7, 3.788, 10.158], [5.201, 9.308, 6.892], [0.294, 10.447, 6.969], [3.305, 9.806, 1.22], [10.933, 8.214, 0.344], [3.524, 2.871, 3.245], [0.832, 9.561, 2.782], [7.396, 2.283, 9.033], [7.518, 0.952, 1.396], [8.914, 6.357, 10.547], [2.006, 0.896, 2.288], [6.565, 7.109, 1.339], [4.321, 0.118, 3.688], [10.12, 0.019, 4.595], [0.964, 6.296, 9.98], [4.418, 1.877, 5.711], [2.403, 8.671, 7.254], [4.512, 1.154, 9.508], [1.394, 3.993, 8.468], [4.55, 6.997, 5.828], [9.288, 7.185, 2.241], [5.976, 4.14, 1.711], [6.612, 10.383, 9.569], [6.051, 5.211, 10.368], [3.175, 8.746, 4.021], [0.164, 8.76, 8.738], [1.893, 2.626, 5.721], [10.767, 4.976, 1.187], [1.643, 5.466, 6.056], [4.914, 1.206, 1.249], [8.481, 4.868, 3.005], [8.148, 9.172, 0.507], [4.957, 4.282, 7.733], [10.287, 0.819, 1.632], [8.861, 10.984, 7.376], [0.281, 7.219, 4.017], [7.127, 10.902, 4.744], [10.233, 4.203, 5.468], [9.564, 8.682, 5.899], [4.14, 5.486, 2.559], [3.067, 6.362, 8.462], [4.402, 8.903, 9.222], [8.475, 3.629, 0.697], [0.116, 2.355, 3.827], [10.448, 6.155, 8.002], [6.206, 9.704, 2.37], [5.571, 6.692, 8.2], [7.417, 5.626, 6.329], [1.496, 4.711, 3.357], [8.713, 8.273, 8.69], [7.581, 8.215, 4.168], [1.802, 7.076, 1.841], [6.225, 0.588, 7.446], [1.834, 0.172, 4.615], [3.925, 6.331, 0.024], [9.786, 2.845, 8.121], [1.189, 1.281, 8.482], [9.198, 0.426, 10.13], [8.947, 9.821, 2.727]], "Pb": [[6.652, 2.053, 5.83], [8.579, 4.748, 8.367], [10.756, 2.33, 9.94]], "Ti": [[2.763, 10.158, 2.85], [8.633, 9.912, 4.557], [0.318, 0.731, 3.173], [1.251, 5.642, 8.024], [9.109, 5.432, 1.196], [5.38, 5.783, 1.088], [5.648, 5.6, 6.517], [7.737, 0.568, 8.744], [4.068, 7.94, 7.566], [5.063, 3.803, 3.333], [4.998, 10.681, 8.422], [3.127, 1.587, 4.527], [9.734, 9.339, 7.632], [0.145, 7.907, 2.188], [4.452, 5.291, 9.32], [8.882, 10.878, 0.835], [1.704, 10.443, 8.212], [0.917, 4.075, 4.949], [5.893, 0.515, 2.531], [7.682, 8.46, 2.204], [10.386, 7.316, 9.738]]}}, "structure_relaxed_by_dft": {"cubic_cell_side_angstrom": 11.023, "positions_angstrom": {"Bi": [[2.69, 6.462, 4.019], [8.602, 2.755, 2.639], [5.403, 9.158, 4.736]], "La": [[1.025, 9.076, 5.295], [6.796, 7.964, 9.914], [2.879, 0.977, 0.109], [1.992, 4.897, 0.962], [2.434, 8.17, 10.643], [9.149, 6.287, 4.745], [3.246, 2.525, 7.816], [6.156, 2.715, 10.808], [10.682, 1.621, 6.436]], "O": [[3.279, 0.067, 7.577], [1.923, 10.306, 10.016], [5.36, 4.534, 4.943], [6.335, 2.252, 3.431], [3.695, 3.775, 10.187], [5.175, 9.316, 6.908], [0.295, 10.449, 6.974], [3.337, 9.812, 1.213], [10.939, 8.231, 0.343], [3.518, 2.882, 3.286], [0.831, 9.578, 2.775], [7.421, 2.252, 9.039], [7.51, 0.956, 1.379], [8.924, 6.362, 10.554], [1.993, 0.893, 2.257], [6.565, 7.119, 1.352], [4.319, 0.135, 3.67], [10.14, 0.011, 4.592], [0.97, 6.313, 9.991], [4.438, 1.867, 5.741], [2.397, 8.648, 7.253], [4.528, 1.166, 9.492], [1.399, 3.999, 8.484], [4.573, 6.996, 5.861], [9.291, 7.189, 2.229], [5.98, 4.135, 1.718], [6.6, 10.375, 9.587], [6.053, 5.217, 10.39], [3.177, 8.778, 4.021], [0.159, 8.775, 8.749], [1.9, 2.642, 5.736], [10.769, 4.953, 1.169], [1.631, 5.466, 6.08], [4.901, 1.249, 1.244], [8.47, 4.873, 2.992], [8.146, 9.181, 0.508], [4.961, 4.272, 7.755], [10.254, 0.856, 1.656], [8.883, 10.984, 7.38], [0.286, 7.237, 4.01], [7.145, 10.904, 4.735], [10.236, 4.228, 5.458], [9.566, 8.679, 5.891], [4.143, 5.476, 2.57], [3.073, 6.359, 8.487], [4.408, 8.89, 9.235], [8.478, 3.623, 0.67], [0.114, 2.362, 3.849], [10.456, 6.158, 8.027], [6.216, 9.721, 2.381], [5.568, 6.679, 8.223], [7.436, 5.654, 6.352], [1.483, 4.732, 3.354], [8.723, 8.282, 8.697], [7.587, 8.221, 4.157], [1.796, 7.087, 1.842], [6.253, 0.556, 7.452], [1.829, 0.198, 4.605], [3.929, 6.325, 0.032], [9.799, 2.863, 8.105], [1.192, 1.277, 8.513], [9.211, 0.41, 10.141], [8.966, 9.816, 2.724]], "Pb": [[6.685, 2.026, 5.829], [8.579, 4.755, 8.375], [10.713, 2.339, 9.962]], "Ti": [[2.751, 10.177, 2.818], [8.653, 9.907, 4.557], [0.315, 0.744, 3.175], [1.256, 5.65, 8.037], [9.108, 5.424, 1.189], [5.383, 5.782, 1.105], [5.665, 5.593, 6.534], [7.739, 0.536, 8.75], [4.062, 7.926, 7.568], [5.068, 3.804, 3.343], [5.006, 10.663, 8.426], [3.143, 1.589, 4.55], [9.742, 9.34, 7.628], [0.132, 7.926, 2.182], [4.455, 5.286, 9.337], [8.883, 10.879, 0.84], [1.696, 10.461, 8.23], [0.917, 4.089, 4.953], [5.883, 0.535, 2.515], [7.685, 8.467, 2.197], [10.396, 7.332, 9.746]]}}, "run_times": ["melt and quench on the learned potential PET-MAD-S 1.6 (with VASP's single points, to correct its pressure), 6 runs (99 to 102 atoms): 4,873 to 7,603 s each on 4 vCPUs (AMD EPYC, Intel Xeon).", "r²SCAN+rVV10 relaxation in VASP, 6 runs (99 to 102 atoms): 535 to 1,393 s each on 16 vCPUs (AMD EPYC, Intel Xeon).", "r²SCAN response to a field in VASP, 4 runs (99 to 102 atoms): 1,566 to 2,298 s each on 16 vCPUs (AMD EPYC, Intel Xeon).", "r²SCAN response to a field in VASP (again, by damped steps, as the Born charges had missed their sum rule), 3 runs (99 to 102 atoms): 2,344 to 3,514 s each on 16 vCPUs (AMD EPYC, Intel Xeon).", "r²SCAN+rVV10 force constants in VASP, 4 runs (99 to 102 atoms): 1,014 to 1,534 s each on 16 vCPUs (AMD EPYC).", "r²SCAN+rVV10 elastic constants in VASP, 5 runs (99 to 102 atoms): 1,198 to 2,104 s each on 16 vCPUs (AMD EPYC, Intel Xeon).", "HSE06 levels in VASP, 4 runs (99 to 102 atoms): 349 to 848 s each on 16 vCPUs (AMD EPYC, Intel Xeon).", "r²SCAN optical spectrum in VASP, 4 runs (99 to 102 atoms): 609 to 1,315 s each on 16 vCPUs (AMD EPYC).", "r²SCAN+rVV10 elastic constants in VASP, with no result: 4,217 s on 16 vCPUs (AMD EPYC)."]}